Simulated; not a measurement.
{"formula": "Rb2BaO2", "space_group": "P2_1/c", "property": "electric field gradients and quadrupole couplings", "method": {"name": "r²SCAN+rVV10", "program": "dft", "known_error": "In our tests on 74 crystals, 83 quadrupole couplings of various elements lay typically 10% from the measured ones, and within 25% four times in five, though small ones can be far off."}, "notes": ["The gradients are for atoms at rest. Vzz is the tensor's principal value of largest size. A coupling is the size of eQVzz/h, for the isotope's tabulated quadrupole moment Q (Stone, IAEA, INDC(NDS)-0833, 2021). A site's number counts its element's sites in the structure's order.", "The remaining notes are on the crystal's structure and ground state.", "The gap in r²SCAN+rVV10 is typically 20 to 30% too narrow, by our tests."], "caution": "Some of these results are doubtful; see the notes after them.", "structure": {"cell": {"a": 9.797, "b": 7.301, "c": 7.023, "beta": 93.11}, "sites": [["Rb", "4e", 0.0119, 0.254, 0.0092], ["Rb", "4e", 0.3256, 0.6657, 0.45], ["Ba", "4e", 0.3602, 0.132, 0.3675], ["O", "4e", 0.15, 0.5292, 0.7442], ["O", "4e", 0.4499, 0.0772, 0.7135]], "relaxed_in": "r²SCAN+rVV10", "starting_structure": "a calculated one from the Alexandria database"}, "values": {"sites": {"Rb1": {"Vzz_1e21_V_per_m2": 4.99, "asymmetry": 0.53, "Vzz_axis": "at 58° to its shortest bond (to O)", "isotope": "87Rb", "quadrupole_coupling_size_MHz": 16.1, "highest_NQR_line_MHz": 8.43}, "Rb2": {"Vzz_1e21_V_per_m2": -6.69, "asymmetry": 0.9, "Vzz_axis": "at 33° to its shortest bond (to O)", "isotope": "87Rb", "quadrupole_coupling_size_MHz": 21.6, "highest_NQR_line_MHz": 12.2}, "Ba": {"Vzz_1e21_V_per_m2": 18.5, "asymmetry": 0.45, "isotope": "137Ba", "quadrupole_coupling_size_MHz": 105, "highest_NQR_line_MHz": 54.4}, "O1": {"Vzz_1e21_V_per_m2": -2.93, "asymmetry": 0.21, "isotope": "17O", "quadrupole_coupling_size_MHz": 1.82, "highest_NQR_line_MHz": 0.54}, "O2": {"Vzz_1e21_V_per_m2": 2.26, "asymmetry": 0.73, "isotope": "17O", "quadrupole_coupling_size_MHz": 1.4, "highest_NQR_line_MHz": 0.387}}}, "ground_state": {"method": "r²SCAN+rVV10", "program": "dft", "energy_above_hull_meV_per_atom": 33, "magnetic_order": "none"}, "notes_on_the_results": {"notes": ["Where the asymmetry is near 1, Vzz's sign and axis say little.", "The remaining notes are on the crystal's structure and ground state.", "Learned potentials relaxed some other structures of this formula and put them higher, and DFT didn't calculate them, so one may still be lower."]}, "run_times": {"this_property": ["r²SCAN+rVV10 single point with electric field gradients (20 atoms, 90 k-points): 20 s on 16 vCPUs (Intel Xeon)."]}}